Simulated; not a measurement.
{"series": "Core levels of the products of the adsorption of oxidants on Ge(100)-(2×1), with one OH and one H on each dimer, and every OH on the same side of the row", "what_changes": "the oxidant", "about": "These values are gathered from the members' own records, and the series may have further members that aren't given here. A pair of members is compared in the methods that have both. The methods disagree on it if two put it in opposite orders, each by more than any stated margin, and it's otherwise too close to tell if one is within that margin. Signs are counted likewise. A percentage is null where the mean size is within the margin. Agreement between methods doesn't show that they're right.", "quantities": [{"quantity": "O 1s binding energy from the clean face's vacuum level, in eV", "methods_and_checks": ["Plane-wave PAW DFT in VASP 6.6.1, as the difference of total energies with and without a core hole, corrected on a surface for the hole's periodic images. Each functional takes the same structure, which r²SCAN+rVV10 in our DFT code relaxed, mostly from a learned potential's proposal. Each element's binding energies are tied to one measured line, so the functionals' agreement on their size shows little, and it's their changes between members that test them. The runs have a frozen core, and on our test molecules r²SCAN's 2p shifts of Al, Si, P and S were on average 6 to 7% larger than all-electron PySCF's, by up to 0.6 eV, and some metals' were off by as large a share or more. A small shift whose initial- and final-state parts nearly cancel can be off by a larger one. A member with unlike atoms of an element gives the sort that its note names. Unless the quantity names an element, that atom can be of another element from one member to the next, as the one that binds comes first. Outside metals each face has its own zero, its vacuum level, so a change of binding energy between faces includes that of their potentials, and spectra wouldn't show it as it stands. Members can differ in their site and coverage, and their own records have the known errors."], "members": [{"member": "O2", "note": "1s of O in O2, bonded to O, and to Ge of the surface; its own record has a doubt. Its energy was slow to settle, probably as electrons drifted into a level that the hole pulls down, so every functional's value may include some or all of that transfer.", "r²SCAN": 536.01, "HSE06": 536.14, "PBEsol": 536.07}, {"member": "O3", "note": "1s of O, bonded to 2 Ge of the surface", "r²SCAN": 535.03, "HSE06": 535.02, "PBEsol": 535.09}, {"member": "N2O", "note": "1s of O, bonded to 2 Ge of the surface", "r²SCAN": 534.88, "HSE06": 534.84, "PBEsol": 534.97}], "agreement": {"margin": 0.1, "all methods": {"on_each_member's_sign": {"agree": 3, "disagree": 0}, "on_each_pair's_order": {"agree": 3, "disagree": 0}}, "HSE06 against r²SCAN": {"on_each_member's_sign": {"agree": 3, "disagree": 0}, "on_each_pair's_order": {"agree": 3, "disagree": 0}, "mean_difference": 0.0267, "mean_absolute_difference_as_percent_of_the_mean_size": 0.0, "mean_absolute_difference_in_changes_between_members_as_percent_of_their_mean_size": 15.0}, "PBEsol against r²SCAN": {"on_each_member's_sign": {"agree": 3, "disagree": 0}, "on_each_pair's_order": {"agree": 3, "disagree": 0}, "mean_difference": 0.07, "mean_absolute_difference_as_percent_of_the_mean_size": 0.0, "mean_absolute_difference_in_changes_between_members_as_percent_of_their_mean_size": 2.7}}}, {"quantity": "shift from the substrate's own line, of a surface atom that the species has changed, in eV", "methods_and_checks": ["Plane-wave PAW DFT in VASP 6.6.1, as the difference of total energies with and without a core hole, corrected on a surface for the hole's periodic images. Each functional takes the same structure, which r²SCAN+rVV10 in our DFT code relaxed, mostly from a learned potential's proposal. Each element's binding energies are tied to one measured line, so the functionals' agreement on their size shows little, and it's their changes between members that test them. The runs have a frozen core, and on our test molecules r²SCAN's 2p shifts of Al, Si, P and S were on average 6 to 7% larger than all-electron PySCF's, by up to 0.6 eV, and some metals' were off by as large a share or more. A small shift whose initial- and final-state parts nearly cancel can be off by a larger one. A member with unlike atoms of an element gives the sort that its note names. Unless the quantity names an element, that atom can be of another element from one member to the next, as the one that binds comes first. Outside metals each face has its own zero, its vacuum level, so a change of binding energy between faces includes that of their potentials, and spectra wouldn't show it as it stands. Members can differ in their site and coverage, and their own records have the known errors."], "members": [{"member": "O2", "note": "3d5/2 of surface Ge bonded to O and 2 Ge, and to O of the species", "r²SCAN": 0.96, "HSE06": 0.99, "PBEsol": 0.87}, {"member": "O3", "note": "3d5/2 of surface Ge bonded to O and Ge, and to 2 O of the species", "r²SCAN": 1.41, "HSE06": 1.43, "PBEsol": 1.27}, {"member": "N2O", "note": "3d5/2 of surface Ge bonded to O and 2 Ge, and to O of the species", "r²SCAN": 0.93, "HSE06": 0.93, "PBEsol": 0.86}], "agreement": {"margin": 0.1, "all methods": {"on_each_member's_sign": {"agree": 3, "disagree": 0}, "on_each_pair's_order": {"agree": 2, "disagree": 0, "too_close_to_tell": 1}}, "HSE06 against r²SCAN": {"on_each_member's_sign": {"agree": 3, "disagree": 0}, "on_each_pair's_order": {"agree": 2, "disagree": 0, "too_close_to_tell": 1}, "mean_difference": 0.0167, "mean_absolute_difference_as_percent_of_the_mean_size": 1.5, "mean_absolute_difference_in_changes_between_members_as_percent_of_their_mean_size": 6.3}, "PBEsol against r²SCAN": {"on_each_member's_sign": {"agree": 3, "disagree": 0}, "on_each_pair's_order": {"agree": 2, "disagree": 0, "too_close_to_tell": 1}, "mean_difference": -0.1, "mean_absolute_difference_as_percent_of_the_mean_size": 9.1, "mean_absolute_difference_in_changes_between_members_as_percent_of_their_mean_size": 14.6}}}, {"quantity": "shift of the named atom's line from the free molecule's, in eV", "methods_and_checks": ["Plane-wave PAW DFT in VASP 6.6.1, as the difference of total energies with and without a core hole, corrected on a surface for the hole's periodic images. Each functional takes the same structure, which r²SCAN+rVV10 in our DFT code relaxed, mostly from a learned potential's proposal. Each element's binding energies are tied to one measured line, so the functionals' agreement on their size shows little, and it's their changes between members that test them. The runs have a frozen core, and on our test molecules r²SCAN's 2p shifts of Al, Si, P and S were on average 6 to 7% larger than all-electron PySCF's, by up to 0.6 eV, and some metals' were off by as large a share or more. A small shift whose initial- and final-state parts nearly cancel can be off by a larger one. A member with unlike atoms of an element gives the sort that its note names. Unless the quantity names an element, that atom can be of another element from one member to the next, as the one that binds comes first. Outside metals each face has its own zero, its vacuum level, so a change of binding energy between faces includes that of their potentials, and spectra wouldn't show it as it stands. Members can differ in their site and coverage, and their own records have the known errors."], "members": [{"member": "O3", "note": "1s of O, bonded to 2 Ge of the surface; counted from free O3's O bonded to O", "r²SCAN": -6.72, "HSE06": -6.73, "PBEsol": -6.68}, {"member": "N2O", "note": "1s of O, bonded to 2 Ge of the surface; counted from free N2O's O bonded to N", "r²SCAN": -6.93, "HSE06": -6.85, "PBEsol": -6.85}], "agreement": {"margin": 0.1, "all methods": {"on_each_member's_sign": {"agree": 2, "disagree": 0}, "on_each_pair's_order": {"agree": 1, "disagree": 0}}, "HSE06 against r²SCAN": {"on_each_member's_sign": {"agree": 2, "disagree": 0}, "on_each_pair's_order": {"agree": 1, "disagree": 0}, "mean_difference": 0.035, "mean_absolute_difference_as_percent_of_the_mean_size": 0.7, "mean_absolute_difference_in_changes_between_members_as_percent_of_their_mean_size": 42.9}, "PBEsol against r²SCAN": {"on_each_member's_sign": {"agree": 2, "disagree": 0}, "on_each_pair's_order": {"agree": 1, "disagree": 0}, "mean_difference": 0.06, "mean_absolute_difference_as_percent_of_the_mean_size": 0.9, "mean_absolute_difference_in_changes_between_members_as_percent_of_their_mean_size": 19.0}}}]}